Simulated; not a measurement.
{"formula": "V2Mn3", "space_group": "I4/mmm", "property": "magnetic ground state among collinear orders", "method": {"name": "r²SCAN", "program": "dft", "known_error": "On metals of V to Ni other than oxides and halides in our tests, it told rightly whether a magnet has a net moment or is an antiferromagnet in 82 of 96, made strong magnets' net moments 14% too large on average, and gave moments to 13 of 22 that have no magnetic order. Its competing phases and elements may have used any of our builds. Put on one zero, their energies agreed within 0.13 meV per atom in nine of ten, but about one magnetic run in fifty ended in another state."}, "notes": ["The moments are spins alone, and a site's is that within a sphere whose radius is about 0.4 of its atom's shortest bond.", "A label such as Mn1 counts that element's sites, in the structure's order.", "Plain r²SCAN's moments in the antiferromagnetic metals that we tested were about right where the measured ones are large, but 1 to 2 μB too high where those are about 2 μB or less. Plain r²SCAN also gives moments, small or large, to many metals that have no magnetic order.", "r²SCAN's large moments on V or Mn made several metals' volumes over 5% too large in our tests."], "caution": "Some of these results are doubtful; see the notes after them.", "values": {"magnetic_order": "antiferromagnetic", "kind_of_order_is_decided_in_this_method": true, "net_moment_μB_per_formula_unit": 0.0, "site_moments_μB": {"V": [2.05, -2.05], "Mn1": [3.06, -3.06], "Mn2": [3.27, -3.27]}, "list_of_orders": [{"order": "the ground state's order (spins opposed in all of the Mn2–V pairs at 2.56 Å, all of the Mn1–V pairs at 2.68 Å, all of the Mn2–Mn2 pairs at 2.81 Å and none of the Mn2–V pairs at 3.07 Å)", "energy_meV_per_magnetic_atom": -31}, {"order": "Mn opposed to V (spins opposed in all of the Mn2–V pairs at 2.56 Å, all of the Mn1–V pairs at 2.68 Å, none of the Mn2–Mn2 pairs at 2.81 Å and all of the Mn2–V pairs at 3.07 Å)", "energy_meV_per_magnetic_atom": 0}, {"order": "spins opposed in all of the Mn2–V pairs at 2.56 Å, half of the Mn1–V pairs at 2.68 Å, all of the Mn2–Mn2 pairs at 2.81 Å and none of the Mn2–V pairs at 3.07 Å (0.4 to 2.0 μB on V)", "energy_meV_per_magnetic_atom": 180}]}, "structure": {"cell": {"a": 3.058, "c": 14.695}, "sites": [["V", "4e", 0, 0, 0.3983], ["Mn", "2a", 0, 0, 0], ["Mn", "4e", 0, 0, 0.1967]], "relaxed_in": "r²SCAN", "starting_structure": "a calculated one from the Alexandria database"}, "ground_state": {"method": "r²SCAN", "program": "dft", "energy_above_hull_meV_per_atom": 0}, "notes_on_the_results": {"notes": ["By their coarse meshes of k-points, the list's energies can be several meV off.", "Spins are opposed in all of the Mn2–V pairs at 2.57 Å and in all of the Mn1–V pairs at 2.63 Å. The spins form alternating (100) layers, 1.5 Å apart.", "This is the lowest state found from 20 collinear starts. The list's distances and energies, per V or Mn atom, are from rougher runs with fewer k-points, on the structure relaxed from parallel spins. With the two compared states relaxed and with the full k-points, this state lies 50 meV per V or Mn atom below the state that parallel spins led to. Some spins of a parallel start turned over by themselves, so there is no relaxed parallel state to compare with. The list leaves out further states, from +322 up."]}}